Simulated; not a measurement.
{"formula": "C19H13ClO", "space_group": "Pc", "property": "refractive index and optical absorption", "method": {"name": "r²SCAN+rVV10 by independent particles, moved to HSE06's gap, without excitons, local fields, phonons or spin–orbit coupling", "program": "dft", "known_error": "In our tests on three crystals of molecules or rare-gas atoms the refractive index was 6 to 9% too high, partly because their relaxed cells are denser than the measured ones."}, "notes": ["Local fields, which are strong in a molecule or a molecular ion, would lower the index most along its bonds, and can halve the birefringence, though they hardly changed a carbonate's.", "The onsets rest on HSE06's gap, which is too narrow in such crystals, and leave out excitons, which lower a real edge and so take back much of that error, or reverse it. In our two tests, that gap lay 0.3 and 0.4 eV above the measured edge of absorption.", "Coordinates of k are in the reciprocal axes of the conventional cell.", "The remaining notes are on the crystal's structure and ground state.", "In a crystal of molecules, the gap in r²SCAN+rVV10 was typically 35 to 45% narrower than by G₀W₀ in our tests."], "values": {"refractive_index_at_long_wavelengths": 1.95, "electronic_permittivity": 3.79, "refractive_index_at_589_nm": 2.11, "refractive_index_at_589_nm_by_polarisation": {"at 23° from c": 1.59, "along b": 2.29, "at 29° from a": 2.35}, "birefringence_at_long_wavelengths": 0.556, "birefringence_at_589_nm": 0.756, "abbe_number": 5.5, "onset_of_direct_absorption_at_1_per_μm_eV": 2.87, "onset_above_band_gap_eV": 0.02, "onset_of_direct_absorption_at_10_per_μm_eV": 2.87, "direct_absorption_at_589_nm_per_μm": 0, "efficiency_of_an_ideal_solar_cell_0.5_μm_thick_by_direct_absorption_percent": 6.2}, "structure": {"cell": {"a": 11.837, "b": 7.906, "c": 7.394, "beta": 96.25}, "sites": [["C", "2a", 0, 0.0022, 0], ["C", "2a", 0.0212, 0.2855, 0.393], ["C", "2a", 0.0433, 0.4159, 0.8279], ["C", "2a", 0.1158, 0.0076, 0.0673], ["C", "2a", 0.1378, 0.2811, 0.4676], ["C", "2a", 0.1572, 0.421, 0.9037], ["C", "2a", 0.1833, 0.1312, 0.5506], ["C", "2a", 0.2045, 0.4295, 0.4677], ["C", "2a", 0.4667, 0.0911, 0.395], ["C", "2a", 0.5123, 0.0656, 0.9465], ["C", "2a", 0.5326, 0.2341, 0.435], ["C", "2a", 0.6215, 0.0825, 0.0345], ["C", "2a", 0.642, 0.2228, 0.5287], ["C", "2a", 0.6853, 0.0614, 0.5761], ["C", "2a", 0.7071, 0.3759, 0.5697], ["C", "2a", 0.8035, 0.3898, 0.6836], ["C", "2a", 0.8633, 0.447, 0.2052], ["C", "2a", 0.9543, 0.1397, 0.4128], ["C", "2a", 0.9762, 0.4406, 0.3145], ["H", "2a", 0.0102, 0.2974, 0.7712], ["H", "2a", 0.1503, 0.1202, 0.1365], ["H", "2a", 0.2073, 0.3063, 0.9069], ["H", "2a", 0.2719, 0.131, 0.607], ["H", "2a", 0.2929, 0.4236, 0.5255], ["H", "2a", 0.382, 0.1009, 0.3238], ["H", "2a", 0.4989, 0.3577, 0.394], ["H", "2a", 0.6571, 0.2058, 0.0694], ["H", "2a", 0.6749, 0.4902, 0.5], ["H", "2a", 0.7707, 0.0472, 0.6436], ["H", "2a", 0.8376, 0.2826, 0.7627], ["H", "2a", 0.8654, 0.1425, 0.3614], ["H", "2a", 0.9461, 0.1101, 0.0204], ["O", "2a", 0.8228, 0.3191, 0.1276], ["Cl", "2a", 0.4321, 0.248, 0.9004]], "relaxed_in": "r²SCAN+rVV10", "starting_structure": "a measured one from the Crystallography Open Database"}, "ground_state": {"method": "r²SCAN+rVV10", "program": "dft", "energy_above_hull_meV_per_atom": 203, "magnetic_order": "none"}, "notes_on_the_results": {"notes": ["Every transition is moved up by 0.63 eV, which makes the least direct gap 2.87 eV, as in HSE06. The band gap in HSE06 is 2.84 eV, and without phonons nothing is absorbed between the two.", "The transition across r²SCAN+rVV10's least direct gap, at the zone-boundary point k = (0.5, 0, 0), is weak: its Kane energy 2|p|²/m is 0.75 eV, as a mean over polarisations. The first transition at that point whose mean Kane energy is 1 eV or more lies 0.64 eV higher. But absorption is strong just above that gap, so the transition across the least direct gap doesn't describe the edge.", "Some polarisation reaches 1 per μm at 2.87 eV, and at 3.16 eV all of them do, a spread of 0.29 eV. The first polarisation lies at 43° from a and the last at 25° from c, 79° apart.", "Up to 10 eV, the mean ε₂, smoothed by 0.1 eV, has 5 peaks, of which the lowest in energy and the most prominent are 4.8 at 3.4 eV, 5.2 at 5.0 eV, 3.2 at 6.0 eV and 1.5 at 6.5 eV.", "Sunlight (AM1.5G) offers 2.8 mA/cm² above the band gap of 2.84 eV, of which a film 500 nm thick on a mirror, with no reflection at its front, absorbs 2.6. With only the radiative loss of a perfect absorber with that gap, a film's efficiency would be 6.2%.", "The remaining notes are on the crystal's structure and ground state.", "Its volume ends 9% smaller than in the measured structure from which it began. The calculation leaves out thermal and zero-point expansion."]}, "run_times": {"this_property": ["HSE06 single point with band energies (68 atoms, 18 k-points, bands at 6 k-points): 52 s on 32 vCPUs (Intel Xeon).", "r²SCAN+rVV10 single point with independent-particle optics (68 atoms, 24 k-points, 12-point k-mesh for the optics, 268 bands, k·p interpolation between the k-points): 84 s on 16 vCPUs (Intel Xeon).", "r²SCAN+rVV10 single point with independent-particle optics (68 atoms, 24 k-points, 1 k-point for the optics, 88 empty bands): 57 s on 16 vCPUs (Intel Xeon).", "Together these used 65 vCPU-minutes."]}}